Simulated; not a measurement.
{"formula": "Rb3KU2Te6", "space_group": "C2/m", "property": "refractive index and optical absorption", "method": {"name": "r²SCAN+rVV10 by independent particles, moved to HSE06's gap, without excitons, local fields, phonons or spin–orbit coupling", "program": "dft", "known_error": "We have no test on magnets, and in our tests on 54 other crystals with direct gaps over 1.2 eV, it missed the refractive index measured below the gap by 3% on average."}, "notes": ["Spin–orbit coupling, which is left out, splits a partly filled f shell, and may change the gap and this spectrum markedly.", "The onsets share the error of HSE06's gap. We have no test on such magnets, and in our tests on four magnetic dioxides of actinides HSE06 missed the measured gap by 0.3 eV on average.", "Coordinates of k are in the reciprocal axes of the conventional cell.", "The remaining notes are on the crystal's structure and ground state.", "A partly filled 5f shell has several states in r²SCAN, and a calculation can end in one that is up to 0.1 eV per atom above the lowest, with another gap and another ranking of the magnetic orders.", "The ground state's moments on uranium are the spins alone, without the orbital moments that spin–orbit coupling brings. The real moments on uranium, and their order, may be quite different, or they may vanish.", "Spin–orbit coupling, which is left out, splits the 5f bands of uranium, and may change the band gap markedly.", "With moments on an open 5f shell, the gap in r²SCAN+rVV10 was typically one to two thirds of HSE06's in our tests, both without spin–orbit coupling, which may narrow them.", "r²SCAN+rVV10 can choose the wrong magnetic order, or give one to a crystal that really has none."], "caution": "Some of these results are doubtful; see the notes after them.", "structure": {"cell": {"a": 21.328, "b": 4.642, "c": 10.07, "beta": 106.79}, "sites": [["Rb", "2a", 0, 0, 0], ["Rb", "4i", 0.3454, 0, 0.6653], ["K", "2c", 0, 0, 0.5], ["U", "4i", 0.3319, 0, 0.1683], ["Te", "4i", 0.1727, 0, 0.6318], ["Te", "4i", 0.1791, 0, 0.0551], ["Te", "4i", 0.4746, 0, 0.2406]], "relaxed_in": "r²SCAN+rVV10", "starting_structure": "a calculated one from the Alexandria database"}, "values": {"refractive_index_at_long_wavelengths": 2.35, "electronic_permittivity": 5.52, "refractive_index_at_589_nm": 2.63, "refractive_index_at_589_nm_by_polarisation": {"at 16° from c": 2.36, "along b": 2.76, "at 33° from a": 2.76}, "birefringence_at_long_wavelengths": 0.231, "birefringence_at_589_nm": 0.398, "abbe_number": null, "onset_of_direct_absorption_at_1_per_μm_eV": 2.04, "onset_above_band_gap_eV": 0.41, "onset_of_direct_absorption_at_10_per_μm_eV": 2.5, "direct_absorption_at_589_nm_per_μm": 1.6, "efficiency_of_an_ideal_solar_cell_0.5_μm_thick_by_direct_absorption_percent": 17.3}, "ground_state": {"method": "r²SCAN+rVV10", "program": "dft", "energy_above_hull_meV_per_atom": 17, "magnetic_order": "antiferromagnetic"}, "notes_on_the_results": {"notes": ["Every transition is moved up by 1.16 eV, which makes the least direct gap 1.81 eV, as in HSE06. The band gap in HSE06 is 1.63 eV, and without phonons nothing is absorbed between the two.", "The transition across r²SCAN+rVV10's least direct gap, at the zone-boundary point k = (1, 0, 0), is forbidden or nearly so: its Kane energy 2|p|²/m is under 0.01 eV. The first transition at that point whose mean Kane energy is 1 eV or more lies 2.25 eV higher.", "Some polarisation reaches 1 per μm at 1.85 eV, and at 2.47 eV all of them do, a spread of 0.62 eV. The first polarisation lies along b and the last at 23° from c, 90° apart. In between, the strongest absorption falls back to 0.39 per μm, at 1.96 eV.", "Up to 9 eV, the mean ε₂, smoothed by 0.1 eV, has peaks of 3.6 at 2.8 eV, 5.9 at 4.8 eV and 6.1 at 7.5 eV.", "Light of 589 nm lies above the direct gap, so the index there is the real part of a complex one, which we haven't tested and which can change fast with the wavelength. The mean index rises by 0.1954 from 656 to 486 nm, for an Abbe number of 8.4, which doesn't count, since the crystal absorbs at or near those wavelengths.", "Sunlight (AM1.5G) offers 24.5 mA/cm² above the band gap of 1.63 eV, of which a film 500 nm thick on a mirror, with no reflection at its front, absorbs 14.2 by direct transitions. With only the radiative loss of a perfect absorber with that gap, a film's efficiency would be 17.3%. That is as uncertain as the absorption near the edge.", "The shift exceeds the gap that it corrects, so the strength of the absorption near the edge is uncertain. Where that absorption is strong, the index is uncertain too, even at long wavelengths. In a magnet one shift for all transitions is crude, and those within an ion's own shell, which colour many such crystals, are missing. With uranium, spin–orbit coupling could lower the edge by anything from almost nothing to about 1.2 eV, and no value from this spectrum is corrected for that. If p, d or f levels of uranium and Te form a band edge, spin–orbit coupling mixes them, which can brighten a weak or forbidden transition, though not one that parity forbids, and can shrink the spread between polarisations. r²SCAN+rVV10 misplaces the f levels of uranium, so the transitions from or to them are unreliable."]}, "run_times": {"this_property": ["HSE06 single point with band energies, 2 runs (12 atoms, 15 k-points, bands at 5 k-points, spin-polarised): 16 min each on 16 vCPUs (Intel Xeon).", "PBEsol+U single point, 2 runs (12 atoms, 10 k-points, spin-polarised): 39 s to 8.4 min each on 4 vCPUs (Intel Xeon).", "PBEsol+U search for the lowest filling of the orbitals (12 atoms, 10 k-points, spin-polarised, light settings): 11 min on 4 vCPUs (Intel Xeon).", "r²SCAN+rVV10 single point with independent-particle optics, 2 runs (12 atoms, 96 k-points, spin-polarised): 14 min (1 k-point for the optics, 46 empty bands) and 46 min (104 empty bands, k·p interpolation between the k-points) on 16 vCPUs (Intel Xeon).", "Together these used 26 vCPU-hours."]}}